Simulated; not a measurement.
{"property": "binding energies and charge levels of a defect pair", "host": "4H-SiC", "formula": "SiC", "space_group": "P6_3mc", "defect": "O on a site of C next to an interstitial H", "symbol": "O_C–H_i", "method": "The defects' values and the gaps are calculated by DFT, and not measured. The main ones are the hybrid HSE06's, with r²SCAN's beside them where those were obtained. The program is the DFT code, a plane-wave PAW code, at 420 eV, with one mean-value k-point in each supercell. In every functional the cell is held at r²SCAN's lattice, and the host's sites and the distances between them are r²SCAN's. At each charge r²SCAN relaxed many starts in the small cell (sites, bonds made or broken, spins and random moves), and the best of those in the main cell. HSE06 then relaxed the best few at the charges that might be stable, with further starts where a carrier might settle on one atom. In the main cell the lowest states' energies add r²SCAN's change from that k-point to a 2×2×2 mesh. Charged cells have Kumagai and Oba's correction (Phys. Rev. B 89, 195205), by our own code, with the static permittivity. Band edges are the perfect crystal's in the same functional, a hybrid's from a coarse mesh plus r²SCAN's change to a fine one, and they aren't shifted to the measured gap. As a check of the size, r²SCAN's lowest structures were relaxed again in the large cell. There is no spin–orbit coupling, dispersion term or vibrational energy. Each run's spin is collinear and fixed. Open shells with no net spin were tried only on dangling bonds in a covalent crystal, or where some moments had turned over by themselves. Holes on separate anions were mostly tried only with parallel spins, so their net spin is undecided.", "known_error": "Against 60 measured levels of pairs, most of them in Si and none a deep one in an oxide, this method's HSE06 missed by 0.09 eV on average and by at most 0.42, so close levels or spins may be in the wrong order, and 14 of the 60 came out metastable or at or beyond a band's edge. Against 18 measured binding energies HSE06 missed by 0.21 eV on average and by at most 0.74, nearly always binding too strongly. Other functionals' values weren't checked against measurements. Levels in wide-gap oxides and nitrides are probably less sure, since they move with the share of exact exchange. The large cell moved about 95% of r²SCAN's levels and bindings by 0.09 eV or less, though it tends to move a layered host's further. Searching 61 defects again, with three times the random moves, found a lower state in HSE06 for 5 of them, by 0.2 to 0.5 eV, and at 7 of 183 stable charges.", "definitions": "The two parts are nearest neighbours of their kinds of site, and an interstitial lies beside its partner or on an atom beside it. A binding energy is the separate parts' energy less the pair's, so it's positive where they attract. At a fixed charge the parts share it in the cheapest way that their counted states allow, which may leave a hole (h⁺) or an electron (e⁻) to the crystal. At a given Fermi level each has its own stable charge, and electrons come and go at that level. A neutral defect is the lowest of its neutral state and its charged ones with their carriers given to the crystal, at the band's edge or self-trapped. Each charge has the lowest sites, shape and spin that were found for it, so a level may join states on unlike sites. Levels are thermodynamic. Stable charges, structures and unlabelled values are HSE06's. A level at or just beyond an edge is of a localised state, and may lie inside the real gap, above all where HSE06's is too narrow. Another functional's values are for the same charges, from its own valence band, and may lie outside its own gap. They're left out where no such state was obtained in it, or its lowest isn't counted. A state isn't counted if a carrier has over 30% of its weight spread on the far half of the atoms, so shallow, hydrogen-like levels are missing, and such a donor or acceptor shows as charged across the gap. Nor is one in which the host breaks down at an extreme charge, by joining its anions with more holes than the parts bring or by further atoms leaving their sites, though most that have a milder charge's shape do count, as do most pairs with v_O at +2. Such states weren't searched in full. A state's energy is its cell's less the perfect cell's, with its electrons exchanged at the valence band's top and no reservoir for its atoms. Its nearest atoms are in Å from its middle. An atom's moment is the spin in its share of the cell, which can be a neighbour's dangling bond's. A small v is a vacancy.", "notes_with_values_in_HSE06_unless_they_name_another_method": [], "band_gap_eV": {"HSE06": 3.14, "r2SCAN": 2.6}, "binding_energies": {"at_fixed_charge": [{"reaction": "O_C(+2) + H_i(+1) → O_C–H_i(+3)", "binding_eV": {"HSE06": -0.83, "r2SCAN": -0.82, "r2SCAN_in_the_large_cell": -0.81}}, {"reaction": "O_C(+2) + H_i(-1) → O_C–H_i(+1)", "binding_eV": {"HSE06": 1.96, "r2SCAN": 1.95, "r2SCAN_in_the_large_cell": 1.94}}, {"reaction": "O_C(0) + H_i(-1) → O_C–H_i(-1)", "binding_eV": {"HSE06": 0.55, "r2SCAN": 0.56, "r2SCAN_in_the_large_cell": 0.55}}], "by_fermi_level_in_HSE06": [{"fermi_level": "the valence band's top", "reaction": "O_C(+2) + H_i(+1) → O_C–H_i(+3)", "binding_eV": {"HSE06": -0.83}}, {"fermi_level": "mid-gap", "reaction": "O_C(+2) + H_i(+1) + 2 e⁻ → O_C–H_i(+1)", "binding_eV": {"HSE06": 1.55}}, {"fermi_level": "the conduction band's bottom", "reaction": "O_C(0) + H_i(-1) → O_C–H_i(-1)", "binding_eV": {"HSE06": 0.55}}], "between_neutral_defects_in_HSE06": {"binding_eV": {"HSE06": 2.28}, "with_their_carriers_in_the_crystal": []}}, "stable_charges_in_HSE06": [3, 1, -1], "charge_transition_levels": [{"transition": "(+3/+1)", "above_valence_band_eV": {"HSE06": 0.38, "r2SCAN": -0.04, "r2SCAN_in_the_large_cell": -0.04}, "below_conduction_band_in_HSE06_eV": 2.76}, {"transition": "(+1/-1)", "above_valence_band_eV": {"HSE06": 2.93, "r2SCAN": 2.52, "r2SCAN_in_the_large_cell": 2.51}, "below_conduction_band_in_HSE06_eV": 0.21}], "levels_of_metastable_charges_between": [{"transition": "(+3/+2)", "above_valence_band_eV": {"HSE06": 1.45, "r2SCAN": 0.99}, "below_conduction_band_in_HSE06_eV": 1.69}, {"transition": "(+1/0)", "above_valence_band_eV": {"HSE06": 2.92, "r2SCAN": 2.44, "r2SCAN_in_the_large_cell": 2.41}, "below_conduction_band_in_HSE06_eV": 0.22}, {"transition": "(0/-1)", "above_valence_band_eV": {"HSE06": 2.93, "r2SCAN": 2.6, "r2SCAN_in_the_large_cell": 2.62}, "below_conduction_band_in_HSE06_eV": 0.21}], "parts_alone": {"O_C": {"stable_charges_in_HSE06": [2, 1, 0], "charge_transition_levels": [{"transition": "(+2/+1)", "above_valence_band_eV": {"HSE06": 2.12, "r2SCAN": 1.69, "r2SCAN_in_the_large_cell": 1.68}, "below_conduction_band_in_HSE06_eV": 1.02}, {"transition": "(+1/0)", "above_valence_band_eV": {"HSE06": 2.33, "r2SCAN": 1.97, "r2SCAN_in_the_large_cell": 1.96}, "below_conduction_band_in_HSE06_eV": 0.81}]}, "H_i": {"stable_charges_in_HSE06": [1, -1], "charge_transition_levels": [{"transition": "(+1/-1)", "above_valence_band_eV": {"HSE06": 1.77, "r2SCAN": 1.34, "r2SCAN_in_the_large_cell": 1.34}, "below_conduction_band_in_HSE06_eV": 1.37}], "levels_of_metastable_charges_between": [{"transition": "(+1/0)", "above_valence_band_eV": {"HSE06": 2.34, "r2SCAN": 1.88, "r2SCAN_in_the_large_cell": 1.88}, "below_conduction_band_in_HSE06_eV": 0.8}, {"transition": "(0/-1)", "above_valence_band_eV": {"HSE06": 1.2, "r2SCAN": 0.81, "r2SCAN_in_the_large_cell": 0.8}, "below_conduction_band_in_HSE06_eV": 1.94}]}}, "states": [{"method": "HSE06, with r²SCAN's change to the finer mesh in its energy", "charge": 3, "stable_for_fermi_levels_eV": [0.0, 0.38], "net_spin_μB": 0, "structure": "One H lies between the sites, with 1 C at 1.11 Å. One O lies on a 4-fold site of C, with 4 Si at 1.91 to 2.07 Å and 1 H at 2.47 Å. Those two atoms are 2.47 Å apart.", "energy_eV": {"HSE06": -332.292}, "of_which_Kumagai_Oba_correction_eV": 1.505, "nearest_atoms": ["H 1.14 -0.41 -0.24", "O -1.14 0.41 0.24", "C 1.81 0.37 0.19", "Si 1.96 -1.52 0.94", "Si 0.38 1.36 0.90", "Si 1.95 0.41 -1.80", "Si -2.81 1.33 0.88", "Si -1.17 -1.52 0.89", "C 0.38 -2.27 0.22", "Si -1.17 0.38 -1.83", "C 1.92 -1.38 -2.31", "Si 0.39 -2.30 -1.70"], "next_state_found": {"method": "HSE06", "higher_by_eV": {"HSE06": 0.07}, "net_spin_μB": 0, "structure": "One O lies on a 4-fold site of C, with 4 Si at 1.91 to 2.17 Å. One H lies between the sites, with 1 C at 1.11 Å. Those two atoms are 2.52 Å apart."}}, {"method": "HSE06, with r²SCAN's change to the finer mesh in its energy", "charge": 2, "stable_for_fermi_levels_eV": null, "net_spin_μB": 1, "structure": "One H lies between the sites, with 1 C at 1.13 Å. One O lies 0.30 Å from a 4-fold site of C, with 3 Si at 1.86 to 1.87 Å and 1 H at 2.18 Å. Those two atoms are 2.18 Å apart. Of the host's other atoms, these have drawn together: Si–Si from 3.08 to 2.56 Å and Si–Si from 3.08 to 2.57 Å. Its largest moments, in μB, are 0.35 on Si.", "energy_eV": {"HSE06": -330.841}, "of_which_Kumagai_Oba_correction_eV": 0.694}, {"method": "HSE06, with r²SCAN's change to the finer mesh in its energy", "charge": 1, "stable_for_fermi_levels_eV": [0.38, 2.92], "net_spin_μB": 0, "structure": "One O lies 0.63 Å from a 4-fold site of C, with 3 Si at 1.76 to 1.95 Å and 1 H at 1.92 Å. One H lies between the sites, with 2 Si at 1.49 to 1.79 Å. Those two atoms are 1.92 Å apart.", "energy_eV": {"HSE06": -331.538}, "of_which_Kumagai_Oba_correction_eV": 0.18, "nearest_atoms": ["O -0.30 -0.73 -0.54", "H 0.30 0.73 0.54", "Si 1.79 0.78 0.54", "Si 0.03 -0.42 -2.24", "Si 0.03 -2.24 0.33", "Si -1.46 0.55 0.38", "C 1.71 0.58 2.38", "C 1.70 2.44 -0.25", "C -1.42 0.53 2.25", "C -1.41 2.30 -0.26", "Si 0.12 1.44 2.92", "Si 0.11 3.23 0.38"], "next_state_found": {"method": "HSE06, with r²SCAN's change to the finer mesh in its energy", "higher_by_eV": {"HSE06": 0.03}, "net_spin_μB": 0, "structure": "One O lies 0.53 Å from a 4-fold site of C, with 2 Si at 1.71 to 1.72 Å and 1 H at 1.99 Å. One H lies between the sites, with 2 Si at 1.61 to 1.62 Å. Those two atoms are 1.99 Å apart."}}, {"method": "HSE06, with r²SCAN's change to the finer mesh in its energy", "charge": 0, "stable_for_fermi_levels_eV": null, "net_spin_μB": 1, "structure": "One O lies 0.76 Å from a 4-fold site of C, with 2 Si at 1.64 to 1.65 Å and 1 H at 1.94 Å. One H lies between the sites, with 2 Si at 1.55 to 1.75 Å. Those two atoms are 1.94 Å apart. Its largest moments, in μB, are 0.30 on Si and 0.10 on Si.", "energy_eV": {"HSE06": -328.615}, "of_which_Kumagai_Oba_correction_eV": 0}, {"method": "HSE06, with r²SCAN's change to the finer mesh in its energy", "charge": -1, "stable_for_fermi_levels_eV": [2.93, 3.14], "net_spin_μB": 0, "structure": "One H lies between the sites, with 2 Si at 1.62 to 1.64 Å. One O lies 0.79 Å from a 4-fold site of C, with 2 Si at 1.63 to 1.70 Å. Those two atoms are 2.13 Å apart.", "energy_eV": {"HSE06": -325.684}, "of_which_Kumagai_Oba_correction_eV": 0.157, "nearest_atoms": ["H -0.26 -0.61 0.84", "O 0.26 0.61 -0.84", "Si -1.70 0.05 0.48", "Si -0.15 0.76 -2.40", "Si 1.23 -0.17 0.31", "Si -0.28 -2.69 0.33", "C 1.29 -0.03 2.24", "C -1.82 -1.79 -0.31", "C -1.85 -0.06 2.35", "C 1.31 -1.92 -0.33", "Si -0.45 2.48 0.46", "Si -0.28 0.83 2.90", "C -0.27 -2.71 2.23", "C 1.33 1.72 -2.91", "C 2.82 0.78 -0.28"], "next_state_found": {"method": "HSE06, with r²SCAN's change to the finer mesh in its energy", "higher_by_eV": {"HSE06": 0.05}, "net_spin_μB": 0, "structure": "One H lies between the sites, with 2 Si at 1.60 to 1.67 Å. One O lies 0.81 Å from a 4-fold site of C, with 3 Si at 1.68 to 1.97 Å and 1 H at 2.18 Å. Those two atoms are 2.18 Å apart."}}], "search": {"charges_tried": [-3, -2, -1, 0, 1, 2, 3, 4, 5], "r2SCAN_relaxations_in_the_small_cell": 572, "r2SCAN_relaxations_in_the_main_cell": 58, "HSE06_relaxations": 22}, "host_crystal": {"lattice": "relaxed in r²SCAN", "primitive_cell_Å": ["3.0775 0.0000 0.0000", "-1.5388 2.6652 0.0000", "0.0000 0.0000 10.0765"], "atoms_Å": ["Si 0.0000 0.0000 10.0762", "Si 0.0000 0.0000 5.0380", "Si 0.0000 1.7768 2.5194", "Si 1.5388 0.8884 7.5577", "C 0.0000 0.0000 1.8885", "C 0.0000 0.0000 6.9268", "C 0.0000 1.7768 4.4143", "C 1.5388 0.8884 9.4526"], "static_permittivity_in_r2SCAN_xx_yy_zz": [9.7, 9.7, 10.4], "supercells": {"small": {"atoms": 96, "nearest_image_Å": 10.7}, "main": {"atoms": 160, "nearest_image_Å": 12.3, "matrix": [[0, 4, 0], [2, -1, -1], [-5, -2, 0]], "k_point": [0.188, 0.145, 0.25]}, "large": {"atoms": 320, "nearest_image_Å": 15.9}}}, "run_times": ["search of many r²SCAN relaxations, four at a time, in the small cell, 13 runs (96 to 97 atoms): 665 to 1,276 s each on 16 vCPUs (AMD EPYC).", "r²SCAN relaxation, in the main cell, 59 runs: 27 to 291 s each on 8 vCPUs (AMD EPYC, Intel Xeon).", "HSE06 band edges, in the primitive cell (8 atoms): 8 s on 32 vCPUs (AMD EPYC).", "r²SCAN band edges, in the primitive cell, 2 runs (8 atoms): 6 to 10 s each on 32 vCPUs (AMD EPYC).", "HSE06 relaxation, in the main cell, 23 runs: 5 to 16 s each on one H100.", "r²SCAN single point, in the main cell on 2×2×2 k-points, 34 runs: 30 to 95 s each on 16 vCPUs (AMD EPYC, Intel Xeon).", "r²SCAN single point, in the main cell, 13 runs: 15 to 44 s each on 8 vCPUs (AMD EPYC).", "r²SCAN relaxation, in the large cell: 31 s on 32 vCPUs (AMD EPYC).", "r²SCAN relaxation, in the large cell, 4 runs: 5 to 7 s each on one H100."]}